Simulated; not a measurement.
{"film": "amorphous Sn–Zn oxide (Sn:Zn = 1:2)", "defect": "one H in an oxygen vacancy", "series": "Single H atoms in oxygen vacancies in amorphous Sn–Zn oxide (Sn:Zn = 1:2), from site to site", "method": "Plane-wave PAW DFT in our DFT code, at the one k-point (¼, ¼, ¼) and at the film's own fixed lattice. r²SCAN found the structures, with the middle of a smooth cutoff at 330 eV in the searches and then at 540 eV. HSE06, DD-PBE0 and HISS are single points at those structures, at 510 eV. DD-PBE0 has 1/ε∞ = 0.269 of exact exchange, by the film's calculated ε∞, and HISS is a double range-separated hybrid. An even number of electrons was relaxed without spin, and then tested for a lower magnetic state in r²SCAN, but in the hybrids only at saddles with a narrow gap. \"HSE06, relaxed\" is no single point, but has each structure converged again in HSE06. At each charge DFT relaxed starting structures about the site, and for a full shell that stayed there a learned potential proposed more. The lowest form at the site was taken, which needn't be the lowest in the cell. Where hops were searched, it then settled, step by step, into any lower minimum that it reaches with its electrons kept, either over less than 0.2 eV or, if that minimum is no hop away, by a way no higher than its lowest hop. Values are for the settled form unless they say otherwise. Only forms with the H on metal were searched, and a hydroxyl beside trapped electrons may lie lower, as one did by 1.1 eV in r²SCAN in a cell of amorphous SnO₂. Further electrons count as the defect's if a metal within 4.2 Å of the H has a good share of them, so their trap may be a new bond beside it. Some starts at −1 moved metals, an O or the H by 1 to 3 Å to make room for one, and how fast such a form arises is unknown. The learned potential followed up only the first round of those starts, and only where that gave a new or lower form. A formation energy has the Fermi level at the conduction edge, counts O from ½O₂ and H from ½H₂ at rest, and has Kumagai and Oba's correction for a charge's images. A level (q/q′) is the Fermi level at which those charges tie. Levels are counted from the same method's conduction edge in the perfect cell, with its atoms at rest, so a negative one is in the gap and a positive one in the band. That edge is at Γ, from a 2×2×2 mesh. Electrons that spread over more than a quarter of the atoms are the band's, and give no value. Atoms' shares and charges, lengths and harmonic wavenumbers are r²SCAN's. A free energy adds the ideal gas and three modes for each atom that comes or goes, and no other change in the film's vibrations or edges. To see whether the glass itself had relaxed, each full shell's form was undone, with any missing O put back in the best of up to 25 holes. A form one hop away wasn't, and may include such a gain. It's the end of one of the lowest few hops, and others may end lower. A metal counts as bonded to O and to H within 2.6 and 2.35 Å for Sn and 2.5 and 2.25 Å for Zn. A bond to O is broken or made if it passes that by 0.15 Å on both sides. Coordinates are in Å from the O, the vacant site, the H or the middle of two H.", "film's_making": "The film is modelled by 6 cubic and periodic cells of 154 atoms, with no surface and no hydrogen of their own. They're fully oxidised (Sn at +4, Zn at +2), so no cation dopes them, and they have no carriers. A learned potential cooled each from a melt, at 30 K/ps from 1,900 to 700 K, at no pressure. Its cations began mixed at random, and cells so small can't show whether they would separate. 1 more of this film's cells was dropped for beginning to crystallise. r²SCAN relaxed the cells to zero pressure, though a cube keeps a shear stress, mostly of 1 to 2 GPa, and aged them: it put a vacancy (neutral, and +2) or a proton at each O, or a hydride beside each metal atom, relaxed, undid that and relaxed again, and kept forms that were over 0.04 eV lower with no O–O or metal–metal bond. A wider search can still find lower ones. A sputtered or ALD film isn't made so, and its structure may differ.", "known_errors": "A random sample of defects was repeated, across some tens of amorphous oxides of In or Sn with various other cations. At the same structures, 34 r²SCAN levels differed in VASP by 0.03 eV, and 70 formation energies by 0.05 (root mean squares; 2 and 4% of the gap). From each method's conduction edge, 136 levels lay on average 0.53 eV higher in r²SCAN than in the RPA with G₀W₀'s edge, and 0.38 higher in HSE06 (20 and 14% of G₀W₀'s gap). DD-PBE0's and HISS's differed from the RPA's by 2 and 4% of it (root mean squares), though their gaps are 19 and 23% wider. None of those was a one-electron level, or that of a hydroxyl's own search. The following tests are of the same methods in amorphous In–Ga–Zn oxides, and not in this film. At 34 sites r²SCAN's search was repeated with twice the effort and another seed. Of their 60 forms, 49 kept their energy within 0.05 eV. Seven came out lower, by up to 0.4 eV (about 30% of r²SCAN's gap), and four higher, by up to 0.75. Forms in five compositions were relaxed again in cells eight times as large, in r²SCAN at the lower cutoff and with no new search. Some bare vacancies then gave their electrons to the band, and fell by 0.4 to 1.5 eV (30% of r²SCAN's gap or more), so the small cell can hold forms that a film wouldn't. They were all three neutral ones whose filled level lay within 0.3 eV of the conduction edge, three of 13 from there to 0.7, and seven of nine at +1 within 0.6, but none of 13 deeper forms. With electrons kept at the defect, 39 levels moved by 0.05 eV (root mean square; 4% of that gap), and 81 formation energies by 0.06, but 20 others, in which more than five atoms move over 0.5 Å, by 0.18 (15%). Those tests were made before starts that rearrange the film were added at −1. With about twice the starts, that form's energy then stayed within 0.05 eV at 11 of 16 sites, fell at two, by up to 0.7 eV (about half of r²SCAN's gap), and rose at three, by up to 0.5. In cells eight times as large, 20 forms with two electrons trapped beside one H were relaxed again too. Five of the nine whose filled level lay over r²SCAN's conduction edge or within 0.3 eV of it gave them to the band, but none of 11 deeper ones. With their electrons kept, their levels moved by 0.05 eV (root mean square; 3% of r²SCAN's gap).", "lab_check": "Nothing that this method gives for defects in this film has been checked against measurements. Against six measured amorphous oxides with Sn or Mg, HSE06's gaps were on average 31% too narrow, and HISS's and DD-PBE0's 12 and 15% off (root mean squares). What follows is of the same method in oxides of In, Ga and Zn alone. We found no measured thermodynamic level or formation energy of this defect in an amorphous film, so those and their trends with composition are unchecked. In crystalline ZnO, r²SCAN makes H on an O site a shallow donor, as is observed. Five of hydrogen's harmonic wavenumbers in crystalline ZnO and In₂O₃ were 5.3% from measured ones in r²SCAN (root mean square, with the stretches' anharmonicity taken out), which just misses our bar of 5%. This defect's two were 8% low and 5% high. HSE06's gap of amorphous InGaZnO₄ is 21% under measured ones, and DD-PBE0's and HISS's are 8 to 9% over.", "cell": {"atoms": "Sn22 Zn44 O88", "side_Å": 12.43, "film's_density_g/cm³": 5.98}, "site": "cell 3, site 103 (Sn2Zn), an O that was chosen at random, apart from its cell's others", "that_O_in_the_perfect_film": {"its_metals_(and_how_many_O_each_has)": "Zn at 1.97 Å (4 O), Sn at 1.97 Å (5 O), Sn at 2.05 Å (6 O)", "Bader_charge_e": -1.29, "electron's_potential_energy_over_the_mean_at_O_eV": -0.21, "atoms_within_3.5_Å_xyz": "O 0.00 0.00 0.00; Zn -0.43 -1.91 0.16; Sn -1.07 0.85 -1.42; Sn 0.51 0.37 1.95; O 0.36 -1.63 1.92; O -1.33 -0.86 -2.37; O 1.75 1.79 1.39; O -0.67 2.73 -0.61; O 0.61 -2.50 -1.45; O -1.74 1.54 1.95; O -2.83 1.13 -0.47; Zn 1.32 3.02 0.05; O -2.78 -1.28 1.52"}, "cell's_gap_eV": {"r²SCAN": 1.36, "HSE06": 2.47, "DD-PBE0": 3.35, "HISS": 3.37, "HSE06, relaxed": 2.56}, "calculated_static_permittivity_in_the_correction": 14.5, "charges": [{"charge": "+1", "starting_structures": "28", "hydrogen_is": "H on metal", "hydrogen": [{"nearest_O_Å": 2.565, "its_metals": "Sn at 1.76 Å (4 O), Zn at 2.10 Å (3 O)", "Bader_charge_e": -0.42}], "from_the_chosen_site_Å": 0.26, "film's_change": {"furthest_move": "O by 0.34 Å", "bonds_broken": "1 Zn–O"}, "atoms_within_3.5_Å_xyz": "H 0.00 0.00 0.00; Sn -1.07 0.79 -1.15; Zn -0.44 -2.01 0.43; Sn 0.36 0.50 2.48; O 0.15 -1.43 2.13; O -1.42 -0.87 -2.15; O 1.60 1.64 1.50; O 0.54 -2.45 -1.18; O -0.74 2.72 -0.36; O -2.82 1.09 -0.17; O -1.64 1.40 2.32; Zn 1.25 3.03 0.28; O -0.51 1.71 -2.84", "H's_wavenumbers_cm⁻¹": [1710, 760, 538], "formation_energy_eV": {"r²SCAN": 3.35, "HSE06": 3.36, "DD-PBE0": 3.77, "HISS": 4.01, "HSE06, relaxed": 3.38}, "of_which_the_images'_correction_in_r²SCAN_eV": 0.1, "a_lower_form_one_hop_away": {"hop": "from H on metal to a hydroxyl", "barrier_in_r²SCAN_eV": 0.73, "formation_energy_eV": {"r²SCAN": 2.77, "HSE06": 2.73, "DD-PBE0": 3.16, "HISS": 3.53, "HSE06, relaxed": 2.78}}, "to_add_for_a_free_energy_eV": {"for its O, against 0.2 bar of O₂": {"100 °C": -0.39}, "for its H, against 0.05 bar of H₂": {"100 °C": 0.3}, "note": "Those two gases can't be in equilibrium together. In H₂, water sets a far lower potential for O, which wasn't calculated."}}, {"charge": "0", "starting_structures": "10, of which 7 gave electrons to the conduction band", "hydrogen_is": "H on metal", "hydrogen": [{"nearest_O_Å": 2.572, "its_metals": "Sn at 1.75 Å (4 O)", "Bader_charge_e": -0.38}], "trapped_electrons": {"of_the_highest_filled_level": "Sn with 4 O has 20% (and gains 0.67 e), Zn with 4 O has 6% (and gains 0.09 e)", "closest_of_those_metals": "Sn–Zn at 3.11 Å, against 3.35 in the perfect film"}, "from_the_chosen_site_Å": 0.42, "film's_change": {"furthest_move": "O by 3.69 Å", "move_over_0.5_Å": "4 O and 1 Zn", "bonds_broken": "2 Sn–O and 6 Zn–O", "bonds_made": "1 Sn–O and 4 Zn–O"}, "trapped_electrons'_Kohn–Sham_level_eV": {"r²SCAN": -1.04, "HSE06": -1.85, "DD-PBE0": -2.7, "HISS": -2.62, "HSE06, relaxed": -1.69}, "formation_energy_eV": {"r²SCAN": 4.27, "HSE06": 4.14, "DD-PBE0": 4.17, "HISS": 4.35, "HSE06, relaxed": 4.12}}, {"charge": "−1", "starting_structures": "74, of which 27 gave electrons to the conduction band, 1 trapped their charge elsewhere in the film and 5 went to another place or bonding", "hydrogen_is": "H on metal", "hydrogen": [{"nearest_O_Å": 2.552, "its_metals": "Sn at 1.73 Å (4 O), Zn at 2.13 Å (4 O)", "Bader_charge_e": -0.39}], "trapped_electrons": {"of_the_highest_filled_level": "Sn with 3 O has 15% (and gains 1.01 e), Zn with 4 O has 8% (and gains 0.17 e)", "closest_of_those_metals": "Sn–Zn at 2.76 Å, against 3.35 in the perfect film"}, "from_the_chosen_site_Å": 0.51, "film's_change": {"furthest_move": "O by 3.60 Å", "move_over_0.5_Å": "4 O and 1 Zn", "bonds_broken": "1 Sn–O and 6 Zn–O", "bonds_made": "1 Sn–O and 4 Zn–O"}, "atoms_within_3.5_Å_xyz": "H 0.00 0.00 0.00; Sn -1.22 0.79 -0.93; Zn -0.05 -2.02 0.68; O 1.94 -1.50 0.70; Sn 0.48 0.62 2.47; O -1.54 -0.83 -2.00; O -0.16 -1.30 2.49; O 0.45 -2.57 -1.19; O -0.86 2.74 -0.08; Zn 0.92 2.80 0.84; O -2.96 1.12 0.02; O -0.66 1.74 -2.61; Zn -0.09 -1.79 -2.94", "H's_wavenumbers_cm⁻¹": [1839, 741, 465], "trapped_electrons'_Kohn–Sham_level_eV": {"r²SCAN": -0.87, "HSE06": -1.68, "DD-PBE0": -2.51, "HISS": -2.37, "HSE06, relaxed": -1.67}, "formation_energy_eV": {"r²SCAN": 3.59, "HSE06": 3.13, "DD-PBE0": 2.77, "HISS": 2.92, "HSE06, relaxed": 3.08}, "of_which_the_images'_correction_in_r²SCAN_eV": 0.12, "to_add_for_a_free_energy_eV": {"for its O, against 0.2 bar of O₂": {"100 °C": -0.39}, "for its H, against 0.05 bar of H₂": {"100 °C": 0.3}, "note": "Those two gases can't be in equilibrium together. In H₂, water sets a far lower potential for O, which wasn't calculated."}}], "level_(+1/−1)_from_the_conduction_edge_eV": {"r²SCAN": 0.12, "HSE06": -0.12, "DD-PBE0": -0.5, "HISS": -0.54, "HSE06, relaxed": -0.15}, "that_level_with_the_lower_forms_one_hop_away_eV": {"r²SCAN": 0.41, "HSE06": 0.2, "DD-PBE0": -0.19, "HISS": -0.3, "HSE06, relaxed": 0.15}, "stable_charge_at_the_conduction_edge,_before_any_hop": {"r²SCAN": "+1", "HSE06": "−1", "DD-PBE0": "−1", "HISS": "−1", "HSE06, relaxed": "−1"}, "those_methods_agree_on_it": false, "formation_energy_of_this_site's_vacancy_with_no_H,_before_any_settling_elsewhere,_by_charge_eV": {"+2": {"r²SCAN": 3.55, "HSE06": 3.87, "DD-PBE0": 4.67, "HISS": 5.02, "HSE06, relaxed": 3.94}, "0": {"r²SCAN": 3.31, "HSE06": 3.12, "DD-PBE0": 3.17, "HISS": 3.55, "HSE06, relaxed": 3.11}}, "energy_of_filling_it_from_H₂,_for_each_H,_with_electrons_at_the_conduction_edge_eV": {"from charge 0 to +1": {"r²SCAN": 0.04, "HSE06": 0.24, "DD-PBE0": 0.59, "HISS": 0.46, "HSE06, relaxed": 0.26}, "from charge +2 to +1": {"r²SCAN": -0.2, "HSE06": -0.51, "DD-PBE0": -0.91, "HISS": -1.01, "HSE06, relaxed": -0.56}}, "notes": ["At charge −1, the film doesn't go back once the defect is undone, but in r²SCAN stays 0.49 eV over where it began.", "In HSE06 and relaxed HSE06, the other charge is the stable one after that hop."], "note_on_the_runs": "A run of rough relaxations has up to four, with the time of all and the steps of the longest.", "run_times": ["rough r²SCAN relaxations of a search, in our DFT code, 47 runs (154 atoms): 68 to 2,240 s each on 4 vCPUs (AMD EPYC, Intel Xeon).", "relaxations with a learned potential, and not DFT, 2 runs (154 atoms): 7 to 10 s each on one shared H100.", "r²SCAN relaxation and single point, in our DFT code, 5 runs (154 atoms): 145 to 853 s each on 8 vCPUs (AMD EPYC, Intel Xeon).", "single points in HSE06, DD-PBE0, HISS, with the search for lower states, in our DFT code, 4 runs (154 atoms): 37 to 147 s each on one H100.", "HSE06 relaxation and single point, in our DFT code, 4 runs (154 atoms): 22 to 56 s each on one H100.", "r²SCAN force constants by finite differences, in our DFT code, 3 runs (154 atoms): 280 to 592 s each on 8 vCPUs (Intel Xeon).", "the molecule O₂ in each method, in our DFT code (2 atoms): 188 s on 8 vCPUs (Intel Xeon).", "the molecule H₂ in each method, in our DFT code (2 atoms): 237 s on 8 vCPUs (Intel Xeon).", "single points in r²SCAN, HSE06, DD-PBE0, HISS, with the search for lower states, in our DFT code (154 atoms): 2,688 s on 32 vCPUs (Intel Xeon).", "single points in HSE06, with the search for lower states, in our DFT code (154 atoms): 1,592 s on 32 vCPUs (Intel Xeon)."]}